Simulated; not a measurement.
{"formula": "Sc4GaTeSe2", "space_group": "P2/m", "property": "electric field gradients and quadrupole couplings", "method": {"name": "r²SCAN", "program": "dft", "known_error": "In our tests on 74 crystals, 83 quadrupole couplings of various elements lay typically 10% from the measured ones, and within 25% four times in five, though small ones can be far off."}, "notes": ["The gradients are for atoms at rest. Vzz is the tensor's principal value of largest size. A coupling is the size of eQVzz/h, for the isotope's tabulated quadrupole moment Q (Stone, IAEA, INDC(NDS)-0833, 2021). A site's number counts its element's sites in the structure's order.", "Spin–orbit coupling is left out, which can move the gradients at and beside Te. In our tests it moved some heavy elements' by next to nothing, and Bi's in Bi₂Se₃ by over half."], "caution": "Some of these results are doubtful; see the notes after them.", "values": {"sites": {"Sc1": {"Vzz_1e21_V_per_m2": -1.32, "asymmetry": 0.17, "isotope": "45Sc", "quadrupole_coupling_size_MHz": 7.03, "highest_NQR_line_MHz": 1.5}, "Sc2": {"Vzz_1e21_V_per_m2": 1.43, "asymmetry": 0.12, "isotope": "45Sc", "quadrupole_coupling_size_MHz": 7.62, "highest_NQR_line_MHz": 1.63}, "Ga": {"Vzz_1e21_V_per_m2": 2.75, "asymmetry": 0.57, "Vzz_axis": "along b", "isotope": "69Ga", "quadrupole_coupling_size_MHz": 11.4, "highest_NQR_line_MHz": 5.98}, "Te": {"Vzz_1e21_V_per_m2": 3.42, "asymmetry": 0.47}, "Se1": {"Vzz_1e21_V_per_m2": -1.06, "asymmetry": 0.32}, "Se2": {"Vzz_1e21_V_per_m2": 3.1, "asymmetry": 0.56}}}, "structure": {"cell": {"a": 6.88, "b": 3.908, "c": 6.91, "beta": 108.95}, "sites": [["Sc", "2m", 0.2562, 0, 0.7759], ["Sc", "2n", 0.2463, 0.5, 0.2348], ["Ga", "1a", 0, 0, 0], ["Te", "1f", 0, 0.5, 0.5], ["Se", "1e", 0.5, 0.5, 0], ["Se", "1g", 0.5, 0, 0.5]], "relaxed_in": "r²SCAN", "starting_structure": "a calculated one from the Alexandria database"}, "ground_state": {"method": "r²SCAN", "program": "dft", "energy_above_hull_meV_per_atom": 66, "magnetic_order": "none"}, "notes_on_the_results": {"notes": ["By Löwdin's projections, Ga's p orbital along the axis of Vzz holds 0.91 electrons, and the two across it 1.00 each on average. These counts move charge from anions to cations, so they compare only between sites with like neighbours, and to about 0.03 electron. In our tests an imbalance of under 0.2 electron followed the gradient poorly.", "At Sc1, Sc2, Te, Se1 and Se2, a coarser mesh of k-points may change the gradient by up to a quarter, or by 0.04 × 10²¹ V/m² where it is small."]}, "run_times": {"this_property": ["r²SCAN single point with electric field gradients, 2 runs (8 atoms): 19 s (1,008 k-points) and 35 s (2,200 k-points) on 16 vCPUs (AMD EPYC).", "r²SCAN single point (8 atoms, 490 k-points): 15 s on 16 vCPUs (AMD EPYC).", "Together these used 18 vCPU-minutes."]}}